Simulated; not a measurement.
{"formula": "NaSb3F10", "space_group": "P6_3", "property": "electronic permittivity and Born charges", "method": {"name": "HSE06 perturbation theory, with the ions held, on the structure from r²SCAN", "program": "dft", "known_error": "In our tests of HSE06 on 19 crystals without moments, the electronic permittivity was typically 2% from the measured one, and at worst 35% too low."}, "notes": ["The indices and the reflectance, at normal incidence, hold well below the gap and above the vibrations, and the polarisability is by Clausius and Mossotti's relation. A single permittivity is a mean over directions, and the single index and the reflectance follow from the mean electronic permittivity. The principal indices are listed lowest first, and the birefringence is their spread.", "Tensors have x along a and y in the plane of a and b, and a Born tensor is that of the atom at its site's listed position, with a row for each direction of the field. An element's sites are numbered in the structure's order.", "The structure's stability wasn't tested in HSE06.", "The values leave out spin–orbit coupling.", "The remaining notes are on the crystal's structure and ground state.", "The gap of a halide in r²SCAN is typically 25 to 35% too narrow, by our tests."], "values": {"electronic_permittivity": 2.46, "refractive_index": 1.57, "principal_refractive_indices": [1.506, 1.597, 1.597], "birefringence": 0.09, "reflectance_below_the_gap": 0.049, "electronic_polarisability_Å3_per_formula_unit": 17.5, "electronic_permittivity_tensor": [[2.55, 0, 0], [0, 2.55, 0], [0, 0, 2.27]], "born_charges_e": [{"site": "Na", "mean": 1.19, "tensor": [[1.23, 0.08, 0], [-0.08, 1.23, 0], [0, 0, 1.12]]}, {"site": "Sb", "mean": 3.65, "tensor": [[3.42, 0.06, -0.06], [0.04, 4.55, 0.31], [-0.16, 0, 2.96]]}, {"site": "F1", "mean": -1.62, "tensor": [[-2.22, -0.05, 0], [0.05, -2.22, 0], [0, 0, -0.43]]}, {"site": "F2", "mean": -1.11, "tensor": [[-1.59, 0.38, 0.22], [0.56, -1.14, -0.11], [-0.03, -0.02, -0.58]]}, {"site": "F3", "mean": -1.31, "tensor": [[-0.89, -0.68, 0.22], [-0.84, -2.2, 0.32], [0.15, 0.12, -0.84]]}, {"site": "F4", "mean": -1.09, "tensor": [[-0.7, -0.01, 0.37], [0.01, -0.78, 0.14], [0.23, 0.13, -1.78]]}]}, "structure": {"cell": {"a": 8.226, "c": 7.634}, "sites": [["Na", "2b", "1/3", "2/3", 0], ["Sb", "6c", 0.1193, 0.3398, 0.4137], ["F", "2b", "1/3", "2/3", 0.4231], ["F", "6c", 0.0367, 0.5426, 0.8816], ["F", "6c", 0.1107, 0.8861, 0.8241], ["F", "6c", 0.1922, 0.3951, 0.1691]], "relaxed_in": "r²SCAN", "starting_structure": "a measured one from the Crystallography Open Database"}, "ground_state": {"method": "r²SCAN", "program": "dft", "energy_above_hull_meV_per_atom": 0, "magnetic_order": "none"}, "run_times": {"this_property": ["HSE06 single point (28 atoms, 2×2×2 k-mesh): 11 s on 16 vCPUs (AMD EPYC).", "HSE06 DFPT permittivity and Born charges with their ground state (28 atoms, 2×2×2 k-mesh, further k-points of its own for the field's response): 83 s on 16 vCPUs (AMD EPYC).", "Together these used 25 vCPU-minutes."]}}